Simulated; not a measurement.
{"formula": "NiPtCuIn", "space_group": "F-43m", "property": "Bader charges", "method": {"name": "r²SCAN, with Bader's analysis of the density", "program": "our DFT code", "known_error": "In our tests on over 100 crystals, our DFT code's and VASP's mean charges of an element differed by 0.01 e in the median, and by about 0.3 e at most, in perchlorates, where our DFT code's match a calculation with all the electrons."}, "notes": ["A Bader charge is not an oxidation state: in a salt it's usually smaller, and in an alloy it also counts how the atoms share the space.", "Our own script averages the atoms' charges, and gives any maximum of the density on a bond between two like atoms of a non-metal or metalloid to those atoms.", "Electrons between the atoms, as in an electride, count as an atom's unless the density has a maximum there.", "The values leave out spin–orbit coupling."], "values": {"mean_charges_e": {"Ni": 0.02, "Pt": -0.85, "Cu": 0.14, "In": 0.69}, "mean_basin_volumes_Å3": {"Ni": 11.6, "Pt": 19.1, "Cu": 11.3, "In": 14.5}}, "structure": {"cell": {"a": 6.096}, "sites": [["Ni", "4a", 0, 0, 0], ["Pt", "4c", 0.25, 0.25, 0.25], ["Cu", "4b", 0.5, 0.5, 0.5], ["In", "4d", 0.75, 0.75, 0.75]], "relaxed_in": "r²SCAN", "starting_structure": "a calculated one from the Open Quantum Materials Database"}, "ground_state": {"method": "r²SCAN", "program": "our DFT code", "energy_above_hull_meV_per_atom": 119, "magnetic_order": "none"}, "run_times": {"this_property": ["Our DFT code, r²SCAN single point with Bader charges (4 atoms, 16×16×16 k-mesh): 26 s on 4 vCPUs (Intel Xeon)."]}}